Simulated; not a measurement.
{"formula": "ScCu6Al", "space_group": "Pm-3", "property": "Bader charges", "method": {"name": "r²SCAN, with Bader's analysis of the density", "program": "our DFT code", "known_error": "In our tests on over 100 crystals, our DFT code's and VASP's mean charges of an element differed by 0.01 e in the median, and by about 0.3 e at most, in perchlorates, where our DFT code's match a calculation with all the electrons."}, "notes": ["A Bader charge is not an oxidation state: in a salt it's usually smaller, and in an alloy it also counts how the atoms share the space.", "Our own script averages the atoms' charges, and gives any maximum of the density on a bond between two like atoms of a non-metal or metalloid to those atoms.", "Electrons between the atoms, as in an electride, count as an atom's unless the density has a maximum there."], "values": {"mean_charges_e": {"Sc": 1.5, "Cu": -0.5, "Al": 1.49}, "mean_basin_volumes_Å3": {"Sc": 9.8, "Cu": 14.4, "Al": 8.2}}, "structure": {"cell": {"a": 4.71}, "sites": [["Sc", "1a", 0, 0, 0], ["Cu", "6f", 0.2548, 0, 0.5], ["Al", "1b", 0.5, 0.5, 0.5]], "relaxed_in": "r²SCAN", "starting_structure": "a calculated one from the Alexandria database"}, "ground_state": {"method": "r²SCAN", "program": "our DFT code", "energy_above_hull_meV_per_atom": 106, "magnetic_order": "none"}, "run_times": {"this_property": ["Our DFT code, r²SCAN single point with Bader charges (8 atoms, 864 k-points): 21 s on 4 vCPUs (Intel Xeon)."]}}